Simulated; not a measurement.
{"step": "CH3CN* → CH2CN* + H*", "face": "NiSi(010)", "about": "Part of a network of reactions for the thermal atomic layer deposition of NiSi on itself. The slab was cut from the crystal at rev-vdW-DF2's lattice (a = 5.156, b = 3.364, c = 5.600 Å), and is 6.7 Å thick, with its lowest 40% of atoms held and Ni and Si outermost. In rev-vdW-DF2 its surface energy is 16% above that of the lowest face that was tried, (111), at chemical potentials midway between those of the film's equilibria with its two neighbouring solids. In rev-vdW-DF2's tests of this slab with Cl, CO and an adatom, a finer k-mesh than the energies' moved an energy of adsorption by up to 0.01 eV (0.9%), a wider cell (where the site was the same) by 0.05 eV (3.9%), and more held layers by 0.03 eV (2.3%), where the percentages are of those energies' mean size. Large adsorbates in the wide cell also shift the top atoms sideways, by up to 0.5 Å, which those tests don't cover. ", "method": "Plane-wave PAW DFT in our DFT code. rev-vdW-DF2 made the structures and vibrations, from starts that learned potentials proposed, and r²SCAN+rVV10, optB88-vdW and RPBE are single points on those structures. optB88-vdW is close kin to rev-vdW-DF2, so their agreement shows little, and RPBE has no dispersion, so it binds large fragments too weakly. A star marks what is adsorbed. Each fragment is alone in its cell on a clean face, where a film that grows is crowded and rough. Energies are electronic, with no zero-point energy unless they say so. The slab is Ni40Si40, with its lowest 32 atoms held, in a cell of 1.16 nm² by 22.5 Å, with a dipole correction. Its k-mesh is 2×2 shifted for structures and 3×3 shifted for energies, which are extrapolated from a Gaussian smearing of 0.2 eV. Each energy had a search for lower electronic states. rev-vdW-DF2's also tested for a magnet, and the other methods have spin only where it found one. Wavenumbers are with the slab held still, so by the reduced mass the stretch of a bond to one of its atoms is too low, by up to about half where that atom is much the lighter. Reactants and products are each at their lowest found, and apart, from runs that aren't among those timed here. Free molecules and solids were relaxed in rev-vdW-DF2 too, in cells and meshes of their own, and each method has one cutoff for them and the slab. Atoms count as bonded within 1.22 times the sum of their covalent radii plus 0.1 Å, and hollows of different stacking aren't told apart.", "search": "The learned potential PET-MAD began 18 scans and 40 guesses with the bonds half made, and refined the lowest, which it also tried at 24 other places. Another learned potential climbed from 32 copies of the lowest tops. DFT tried 2 of the lowest paths, and a lower one may exist. Moves between sites and conformers are taken to be faster than the step. One calculator jumped between all these structures, which is the likely cause of any warning on its trajectory's energy.", "known_errors": ["Against 15 barriers of small molecules on Ru, Rh, Ir and NiAl, derived from measurements (three are those of functionals that match molecular beams, one of them RPBE), the mean absolute error was 0.41 eV (46% of the mean size) in rev-vdW-DF2, 0.50 (55%) in r²SCAN+rVV10, 0.35 (39%) in optB88-vdW and 0.16 (18%) in RPBE. On average rev-vdW-DF2 put the 7 from the gas 0.56 eV (77%) too low, the 5 splittings on the surface 0.29 eV (31%) too low and the 3 recombinations 0.28 eV (22%) too high. In rev-vdW-DF2, 29 differences between them of over 0.2 eV (0.87 on average) were 58% off, and 86% had the right sign. So rev-vdW-DF2 missed our pass mark (0.2 eV and 25%, with differences under 50% off and 85% right in sign). RPBE met it. Trends between faces are barely tested. No measured case had a halogen, a precursor or a large ligand, or was on Mo or a silicide.", "A random 162 steps were searched again on PET-MAD alone, about three times as hard and from another seed. In rev-vdW-DF2 its top was over 0.1 eV lower (about 14% of a typical barrier) in 24, and that much higher in 11. Only 10 of the lower ones were converged saddles that lead to the products, and those were at most 0.5 eV lower.", "As a test of the program alone, VASP made r²SCAN+rVV10 single points on the same structures for 1099 steps of smaller fragments without spin. Its barriers differed from our DFT code's by a mean 0.004 eV (0.6% of their mean size), and by at most 0.03."], "outcome": "The top is a saddle that was converged on DFT's forces, with a negative curvature along its mode. DFT relaxations from its two sides gave the structures before and after it. Those could stop at 0.05 eV/Å, so either may be a shelf and no true minimum.", "top_above_the_reactants_eV": {"rev-vdW-DF2": 1.15, "r²SCAN+rVV10": 1.21, "optB88-vdW": 1.18, "RPBE": 1.4, "range": "0.25 eV, 20% of their mean size (0.06 eV without RPBE)"}, "top_above_the_free_molecule_eV": {"rev-vdW-DF2": -0.58, "r²SCAN+rVV10": -0.8, "optB88-vdW": -0.55, "RPBE": 0.4, "range": "1.20 eV, 206% of their mean size (0.25 eV without RPBE)", "signs": "differ, but only by RPBE's"}, "reaction_energy_eV": {"rev-vdW-DF2": 0.14, "r²SCAN+rVV10": 0.03, "optB88-vdW": 0.18, "RPBE": 0.44, "range": "0.41 eV, 208% of their mean size (0.15 eV without RPBE)", "signs": "too near zero to tell"}, "rates": {"about": "By transition-state theory, at kT/h over the highest in free energy of the top and the two sides, with no tunnelling, diffusion or count of equivalent paths. Where two fragments meet, a constant is per site, and is to be multiplied by both coverages. The adsorbate's atoms vibrate harmonically on a rigid slab, with imaginary modes and those under 50 cm⁻¹ raised to that, which understates the entropy of what is loosely bound.", "°C": [200, 300, 400], "forward": {"rev-vdW-DF2_zero_point_change_to_the_top_eV": -0.17, "rev-vdW-DF2_prefactor_over_the_top_at_300_°C_per_s": "8.1e+11", "log10_rate_constant_per_s": {"rev-vdW-DF2": [1.4, 3.2, 4.5], "r²SCAN+rVV10": [0.8, 2.7, 4.1], "optB88-vdW": [1.1, 3.0, 4.3], "RPBE": [-1.2, 1.1, 2.7], "range": [2.6, 2.1, 1.8], "range_without_RPBE": [0.6, 0.5, 0.4]}}, "backward": {"rev-vdW-DF2_zero_point_change_to_the_top_eV": -0.07, "rev-vdW-DF2_prefactor_over_the_top_at_300_°C_per_s": "1.2e+13", "log10_rate_constant_per_s": {"rev-vdW-DF2": [3.0, 4.8, 6.1], "r²SCAN+rVV10": [1.1, 3.2, 4.7], "optB88-vdW": [3.1, 4.9, 6.1], "RPBE": [3.6, 5.3, 6.5], "range": [2.5, 2.1, 1.8], "range_without_RPBE": [2.0, 1.7, 1.4]}}, "from_the_gas": {"about": "Of an ideal gas that is trapped at every collision, and then either leaves or takes this step, on 15 sites a nm².", "collisions_per_site_and_s_at_10_Pa": [13000.0, 11000.0, 11000.0], "log10_chance_per_collision": {"rev-vdW-DF2": [0.0, 0.0, -0.2], "r²SCAN+rVV10": [0.0, 0.0, 0.0], "optB88-vdW": [0.0, -0.1, -0.3], "RPBE": [-8.2, -7.5, -7.1], "range": [8.2, 7.5, 7.1], "range_without_RPBE": [0.0, 0.1, 0.3]}}}, "in_rev-vdW-DF2": {"apart": {"CH3CN*": "C to 1 Si; N to 1 Si", "CH2CN*": "C to 1 Si (×2); N to 1 Ni and 1 Si", "H*": "H to 1 Si"}, "along_the_path": {"before": {"eV_against_the_top_on_the_structures_mesh": -1.03, "parting_C1–H3_Å": 1.1, "bonded": "C to 1 Si; N to 1 Si"}, "top": {"eV_against_the_top_on_the_structures_mesh": 0.0, "parting_C1–H3_Å": 1.55, "bonded": "H to 1 Si; C to 1 Si; N to 1 Ni and 1 Si"}, "after": {"eV_against_the_top_on_the_structures_mesh": -0.58, "parting_C1–H3_Å": 3.16, "bonded": "H to 1 Si; C to 1 Si; N to 1 Ni and 1 Si"}}, "at_the_top": {"bonds_to_the_slab_Å": {"H3–Si(s)": [1.67], "C5–Si(s)": [1.9], "N6–Si(s)": [1.73], "N6–Ni(s)": [2.02]}, "own_bonds_Å": {"C1–H2": 1.1, "C1–H4": 1.09, "C1–C5": 1.4, "C5–N6": 1.36}, "bader_charge_e": -1.91, "bader_charges_e": {"C1": -0.07, "H2": 0.06, "H3": -0.29, "H4": 0.05, "C5": -0.15, "N6": -1.51}, "work_function_eV": {"clean": 5.01, "with_it": 4.81}, "d_band_centre_of_the_bonded_atoms_when_clean_eV": -1.77, "largest_move_of_a_slab_atom_Å": 0.16, "wavenumbers_cm-1": "1024i 199 237 299 346 379 479 574 638 863 951 1009 1133 1210 1354 1451 2999 3093", "structure_Å": "C1 0.00 0.00 2.39; H2 -0.82 -0.05 3.12; H3 -0.46 1.20 1.54; H4 0.90 0.54 2.70; C5 0.14 -1.01 1.44; N6 -0.83 -1.93 1.20; Si(s) -0.91 1.93 0.10; Si(s) 1.32 -0.64 0.00; Si(s) -0.91 -3.25 0.08; Ni(s) -2.40 -1.45 0.02"}}, "notes": ["No barrier was sought between the gas and its adsorbed state."], "run_times": ["a search for a fragment's poses with the learned potential PET-MAD (86 atoms): 698 s on 16 vCPUs (Intel Xeon).", "a search for a step's saddles with the learned potential PET-MAD (86 atoms): 834 s on 16 vCPUs (AMD EPYC).", "rev-vdW-DF2 search for a saddle and its ends in our DFT code, with the learned potential PET-MAD choosing the steps (86 atoms): 630 s on 16 vCPUs (AMD EPYC).", "rev-vdW-DF2 relaxation of a slab in our DFT code (80 atoms): 40 s on 16 vCPUs (Intel Xeon).", "rev-vdW-DF2 single point on a slab in our DFT code, with a search for lower electronic states, 3 runs (80 to 86 atoms): 25 to 288 s each on 16 vCPUs (AMD EPYC, Intel Xeon).", "r²SCAN+rVV10 single point on a slab in our DFT code, with a search for lower electronic states, 2 runs (80 to 86 atoms): 189 to 243 s each on 16 vCPUs (AMD EPYC, Intel Xeon).", "optB88-vdW single point on a slab in our DFT code, with a search for lower electronic states, 2 runs (80 to 86 atoms): 47 to 48 s each on 16 vCPUs (AMD EPYC, Intel Xeon).", "RPBE single point on a slab in our DFT code, with a search for lower electronic states, 2 runs (80 to 86 atoms): 28 to 30 s each on 16 vCPUs (AMD EPYC).", "searches for saddles and their ends with a learned potential, and not DFT (86 atoms): 20 s on one shared H100.", "rev-vdW-DF2 force constants of an adsorbate by finite differences in our DFT code (86 atoms): 488 s on 16 vCPUs (AMD EPYC)."]}